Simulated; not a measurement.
{"formula": "Mg2CrF6", "space_group": "P4_2/mnm", "property": "electronic permittivity and Born charges", "method": {"name": "HSE06 perturbation theory, with the ions held, on the structure from r²SCAN+U (U = 1 eV on Cr), in its magnetic order", "program": "dft", "known_error": "In our tests of HSE06 on 15 magnetic insulators, beside four in which it gave no value or didn't finish, the electronic permittivity was typically 6% from the measured one, and no crystal's mean error was much over 10%, except in two compounds of Eu, whose values were 20 and 51% too high."}, "notes": ["The indices and the reflectance, at normal incidence, hold well below the gap and above the vibrations, and the polarisability is by Clausius and Mossotti's relation. A single permittivity is a mean over directions, and the single index and the reflectance follow from the mean electronic permittivity. The principal indices are listed lowest first, and the birefringence is their spread.", "Tensors have x along a and y in the plane of a and b, and a Born tensor is that of the atom at its site's listed position, with a row for each direction of the field. An element's sites are numbered in the structure's order.", "The remaining notes are on the crystal's structure and ground state.", "In our tests on five chlorides and bromides, the gap in r²SCAN with a U was up to 1.5 eV too narrow. We have tested no fluoride, whose gap may be several eV too narrow.", "r²SCAN+U can choose the wrong magnetic order, or give one to a crystal that really has none."], "caution": "Some of these results are doubtful; see the notes after them.", "structure": {"cell": {"a": 4.634, "c": 9.571}, "sites": [["Mg", "4e", 0, 0, 0.332], ["Cr", "2a", 0, 0, 0], ["F", "4f", 0.3058, 0.3058, 0], ["F", "8j", 0.2976, 0.2976, 0.3229]], "relaxed_in": "r²SCAN+U (U = 1 eV on Cr)", "starting_structure": "a guess, made by putting other elements into a known structure and scaling its cell"}, "values": {"electronic_permittivity": 2.08, "refractive_index": 1.44, "principal_refractive_indices": [1.437, 1.437, 1.452], "birefringence": 0.014, "reflectance_below_the_gap": 0.033, "electronic_polarisability_Å3_per_formula_unit": 6.5, "electronic_permittivity_tensor": [[2.07, 0, 0], [0, 2.07, 0], [0, 0, 2.11]], "born_charges_e": [{"site": "Mg", "mean": 2.08, "tensor": [[2.05, 0.06, 0], [0.06, 2.05, 0], [0, 0, 2.14]]}, {"site": "Cr", "mean": 2.18, "tensor": [[2.14, 0.21, 0], [0.21, 2.14, 0], [0, 0, 2.27]]}, {"site": "F1", "mean": -1.06, "tensor": [[-1.11, -0.4, 0], [-0.4, -1.11, 0], [0, 0, -0.95]]}, {"site": "F2", "mean": -1.06, "tensor": [[-1.0, -0.25, -0.09], [-0.25, -1.0, -0.09], [-0.07, -0.07, -1.16]]}]}, "ground_state": {"method": "r²SCAN+U", "program": "dft", "energy_above_hull_meV_per_atom": 33, "magnetic_order": "ferromagnetic", "kind_of_order_is_decided_in_this_method": false}, "notes_on_the_results": {"notes": ["The structure's stability wasn't tested in HSE06. In r²SCAN+U a vibration at Γ is imaginary, at 54i cm⁻¹.", "The remaining notes are on the crystal's structure and ground state.", "The lowest calculated mixture of competing phases rests on the fitted energy of Cr, with which that metal's compounds are usually off by 0.1 eV for each of its atoms, and seldom by over 0.3. Alloys and other metal-rich compounds of Cr are left out in r²SCAN+U, and one of them might lower the mixture.", "The magnetic order is undecided, since the lowest states are too close to rank with confidence.", "The gap depends on the order: in r²SCAN+U and on the same k-points, another state, with opposed spins and no net moment, has a gap that is 0.13 eV wider."]}, "run_times": {"this_property": ["HSE06 single point (18 atoms, 32 k-points, spin-polarised): 64 s on 16 vCPUs (AMD EPYC).", "HSE06 DFPT permittivity and Born charges with their ground state (18 atoms, 32 k-points, spin-polarised): 2.3 min on 32 vCPUs (AMD EPYC).", "Together these used 90 vCPU-minutes."]}}